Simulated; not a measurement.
{"formula": "NaU2Se6", "space_group": "Immm", "property": "magnetic ground state among collinear orders", "method": {"name": "r²SCAN+rVV10", "program": "dft", "known_error": "On compounds of Ce, Yb and the actinides in our tests, it told rightly whether a magnet has a net moment or is an antiferromagnet in 29 of 41, and gave moments to 30 of 43 that have no magnetic order. Its competing phases and elements may have used any of our builds. Put on one zero, their energies agreed within 0.13 meV per atom in nine of ten, but about one magnetic run in fifty ended in another state."}, "notes": ["The moments are spins alone, and a site's is that within a sphere whose radius is about 0.4 of its atom's shortest bond.", "A label such as Se1 counts that element's sites, in the structure's order.", "The values with spin–orbit coupling rest on a further run, with no atom moved and the spins started along c. All the others leave it out. A small change in an actinide's spin doesn't show that the coupling matters little.", "A partly filled 5f shell has several states in r²SCAN, and a calculation can end in one that is up to 0.1 eV per atom above the lowest, with another gap and another ranking of the magnetic orders.", "The moments on uranium are the spins alone, without the orbital moment, which opposes the spin and is usually as large or larger. The real moments on uranium, and their order, may be quite different, or they may vanish.", "r²SCAN puts the filled 5f levels of uranium too high and the empty ones too low, which can close a gap.", "r²SCAN+rVV10 can give a metal moments that are too large, or that the real one lacks, and can choose the wrong order."], "caution": "Some of these results are doubtful; see the notes after them.", "values": {"magnetic_order": "antiferromagnetic", "kind_of_order_is_decided_in_this_method": false, "net_moment_μB_per_formula_unit": 0.0, "site_moments_μB": {"U": [1.98, -1.98], "Se1": [0.07, -0.07], "Se2": [0.04, -0.04]}, "with_spin_orbit": {"sizes_of_spin_moments_μB": {"U": 1.82}}, "without_it_on_the_same_k_points": {"sizes_of_spin_moments_μB": {"U": 1.97}}, "list_of_orders": [{"order": "spins opposed in half of the U–U pairs at 4.03 Å, 1/4 at 4.63 Å, half at 5.52 Å and none at 7.13 Å", "energy_meV_per_magnetic_atom": -2.6}, {"order": "parallel spins", "energy_meV_per_magnetic_atom": 0}, {"order": "the ground state's order (spins opposed in none of the U–U pairs at 4.03 Å, none at 4.63 Å, none at 5.52 Å and all at 7.13 Å)", "energy_meV_per_magnetic_atom": 0.9}, {"order": "spins opposed in none of the U–U pairs at 4.03 Å, half at 4.63 Å, all at 5.52 Å and all at 7.13 Å", "energy_meV_per_magnetic_atom": 1.7}, {"order": "spins opposed in all of the U–U pairs at 4.03 Å, half at 4.63 Å, none at 5.52 Å and none at 7.13 Å", "energy_meV_per_magnetic_atom": 22}]}, "structure": {"cell": {"a": 4.033, "b": 5.519, "c": 20.512}, "sites": [["Na", "2a", 0, 0, 0], ["U", "4j", 0.5, 0, 0.3262], ["Se", "4i", 0, 0, 0.2261], ["Se", "8l", 0, 0.2453, 0.4058]], "relaxed_in": "r²SCAN+rVV10", "starting_structure": "a calculated one from the Open Quantum Materials Database"}, "ground_state": {"method": "r²SCAN+rVV10", "program": "dft", "energy_above_hull_meV_per_atom": 7}, "notes_on_the_results": {"notes": ["By their coarse meshes of k-points, the list's energies can be several meV off.", "The magnetic order is undecided, since the lowest states are too close to rank with confidence. One of them has a net moment of 4.0 μB per formula unit, and the values are for another. Spins are parallel out to 6.84 Å, and opposed in all of the U–U pairs at 7.13 Å and in none at 7.35 Å. The spins form (001) layers 3.1 to 7.1 Å apart, two up and two down.", "This is the lowest state found from 12 collinear starts. The list's distances and energies, per U, are from rougher runs with fewer k-points, on the structure relaxed from parallel spins. With the full k-points, and relaxed only where that promised a gain, this state lies 1.2 meV per U below parallel spins. Relaxing this order promised next to no gain, so its structure is the one to which the parallel start relaxed. The order that is lowest in the list ends 10.9 meV per U above this one. The list leaves out further states, from +2.0 up.", "Spin–orbit coupling takes the ground state's density of states at the Fermi level from 0.12 to 0.20 per eV per atom."]}}